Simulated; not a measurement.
{"formula": "Co3TeO6", "space_group": "R3", "property": "piezoelectric response", "method": {"name": "r²SCAN+U (U = 2.3 eV on Co), from the Berry phases and stresses of strained cells, the Born charges and the vibrations at Γ, at 0 K, with those charges from Berry phases, and with the electronic permittivity in HSE06, in its magnetic order", "program": "dft", "known_error": "In our tests of r²SCAN on three crystals like wurtzite, d₃₃ was 2 to 20% from the measured one, and a soft crystal's coefficients, or those whose electrons' and atoms' parts largely cancel, can be much further off; none of those tests was on a magnet."}, "notes": ["Perturbation theory here doesn't take r²SCAN with spin, so the electronic permittivity, on which k² and g rest in part, is HSE06's. In our tests HSE06's electronic permittivity was 5% below the measured one in MnO, and 7 to 25% below PBEsol+U's in four oxides.", "The coefficients are the independent ones of one domain, in Voigt's notation, with x along a and y in the plane of a and b. e is for a held strain, and d for a free crystal. Both change sign in the inverted crystal.", "The values leave out spin–orbit coupling.", "The remaining notes are on the crystal's structure and ground state.", "In our tests on oxides, the gap in r²SCAN with a U missed measured ones by 0.5 eV on average, and was about as often too wide as too narrow.", "r²SCAN+U can choose the wrong magnetic order, or give one to a crystal that really has none."], "caution": "The crystal's structure or ground state is in some doubt; see the notes after the results.", "structure": {"cell": {"a": 5.208, "c": 13.8}, "sites": [["Co", "3a", 0, 0, 0], ["Co", "3a", 0, 0, 0.2141], ["Co", "3a", 0, 0, 0.4925], ["Te", "3a", 0, 0, 0.7029], ["O", "9b", 0.033, 0.3347, 0.7736], ["O", "9b", 0.0468, 0.6756, 0.2802]], "relaxed_in": "r²SCAN+U (U = 2.3 eV on Co)", "starting_structure": "a calculated one from the Open Quantum Materials Database"}, "values": {"largest_longitudinal_e_C_per_m2": 0.45, "largest_longitudinal_d_pC_per_N": 2.1, "largest_shear_d_pC_per_N": 4.2, "size_of_hydrostatic_d_pC_per_N": 1.6, "largest_longitudinal_g_mV_m_per_N": 22.5, "largest_thickness_coupling_k2_percent": 0.7, "largest_shear_thickness_coupling_k2_percent": 1.0, "largest_clamped_film_e31f_C_per_m2": 0.33, "largest_harvesting_figure_GPa": 1.3, "e_C_per_m2": {"e11": -0.21, "e14": 0.03, "e15": 0.12, "e22": 0.01, "e31": 0.11, "e33": 0.45}, "d_pC_per_N": {"d11": -1.6, "d14": 1.4, "d15": 2.4, "d22": 0.3, "d31": -0.3, "d33": 2.1}, "elastic_constants_GPa": {"C11": 290, "C12": 152, "C13": 107, "C33": 239, "C44": 53.4, "C14": 11.9, "C15": 0.0}}, "ground_state": {"method": "r²SCAN+U", "program": "dft", "energy_above_hull_meV_per_atom": 7, "magnetic_order": "antiferromagnetic", "kind_of_order_is_decided_in_this_method": false}, "notes_on_the_results": {"notes": ["The longitudinal e is largest in size along c, at +0.45 C/m². Of that, −0.04 comes from the electrons with the atoms held, and +0.49 from the atoms' shifts, to which the vibration at 210 cm⁻¹ (62% Co and 35% O, by kinetic energy) gives +0.70.", "A plate's most nearly longitudinal thickness vibration has a coupling k² of up to 0.7%, with the plate's normal along c. Along it, the static permittivity with the cell held is 14.8, and the stiffness against stretching is 239 GPa. A shear thickness vibration's k² is up to 1.0%, with the normal along (x, y, z) = (0.81, 0.44, 0.37). Its motion is along (x, y, z) = (−0.55, 0.62, 0.56), with an e of 0.24 C/m² in size and a stiffness at zero field of 59.1 GPa. The static permittivity along that normal is 10.5.", "In a film that its substrate holds in the plane, the transverse coefficient e₃₁,f, which is the charge on its faces for a stretch in the plane, is up to 0.33 C/m² in size, with the film's normal along (x, y, z) = (0.45, 0.88, 0.13). With that normal, e₃₁,f is −0.33 C/m² for a stretch along (x, y, z) = (0.87, −0.47, 0.16), against −0.07 for one across that. Of the −0.33, −0.06 comes from the electrons with the atoms held, and −0.27 from the atoms' shifts, to which the vibration at 430 cm⁻¹ (83% O, by kinetic energy) gives −0.41. The harvesting figure e₃₁,f²/ε is up to 1.3 GPa, with the normal along (x, y, z) = (0.45, 0.89, 0.10), where the film's relative permittivity is 10.0.", "In size, the largest longitudinal d is 2.1 pC/N, along c. The largest voltage coefficient g of a plate with electrodes on its faces, which is d over the free crystal's permittivity, both along its normal, is 22.5 mV m/N, along (x, y, z) = (0.42, 0.85, 0.32). The largest shear coefficient of any cut is 4.2 pC/N in size, with the field along (x, y, z) = (0.00, −0.98, 0.20), and the shear in a plane that contains the field. The hydrostatic coefficient, which is the polarisation that an equal pressure on all sides gives, is 1.6 pC/N in size. For a field along the polar axis, in whichever sense gives the larger result, the least of the three principal strain coefficients is −0.3 pC/N. That is no further from zero than its error of 0.8 pC/N, so its sign isn't settled.", "For comparison, the crystal was relaxed again and calculated wholly in PBEsol, with a U of 3.32 eV on Co. Its volume there is 0.9% smaller. Its gap on the k-mesh is then 1.17 eV. That gives a largest longitudinal e of 0.40 C/m² and d of 2.3 pC/N. That relaxation, and any run in PBEsol with phonons or Berry phases, count in this record's times, but not in its values.", "The remaining notes are on the crystal's structure and ground state.", "The crystal lies 7 meV per atom above another structure of this formula, a measured one (COD 2015468) in space group C2/c.", "The magnetic order is undecided, since the lowest states are too close to rank with confidence.", "The gap depends on the order: in r²SCAN+U and on the same k-points, another state, with a net moment of 3.0 μB per formula unit, has a gap that is 0.21 eV narrower."]}, "run_times": {"this_property": ["r²SCAN+U finite-difference Γ-point phonons with their ground state (20 atoms, 75 k-points, spin-polarised): 7.3 min on 16 vCPUs (AMD EPYC).", "r²SCAN+U single point with Berry-phase polarisation, 26 runs (20 atoms, spin-polarised): from 25 s to 2.1 min (both of those: 6×6×6 k-mesh) on 16 vCPUs, summing to 33 min.", "HSE06 single point (20 atoms, 25 k-points, spin-polarised): 3.0 min on 16 vCPUs (AMD EPYC).", "HSE06 DFPT permittivity and Born charges with their ground state (20 atoms, 25 k-points, further k-points of its own for the field's response, spin-polarised): 2.8 min on 32 vCPUs (AMD EPYC).", "PBEsol+U single point, 4 runs (20 atoms, spin-polarised): from 8 s (32 k-points, light settings) to 15 s (49 k-points) on 4 vCPUs (AMD EPYC), summing to 44 s.", "PBEsol+U single point (20 atoms, 196 k-points, spin-polarised): 12 s on 16 vCPUs (AMD EPYC).", "PBEsol+U search for the lowest filling of the orbitals, 2 runs (20 atoms, 16 k-points, spin-polarised, light settings): 6 to 40 s each on 4 vCPUs (AMD EPYC).", "PBEsol+U relaxation (20 atoms, 49 k-points, spin-polarised, 6 steps): 13 s on 16 vCPUs (AMD EPYC).", "PBEsol+U single point with band energies, 2 runs (20 atoms, 196 k-points, spin-polarised): 14 s (bands at 17 k-points) and 23 s (bands at 47 k-points) on 16 vCPUs (AMD EPYC).", "PBEsol+U DFPT Γ-point phonons, permittivity and Born charges with their ground state (20 atoms, 108 k-points, 144-point k-mesh for the field's response in a reduced basis, spin-polarised): 54 min on 16 vCPUs (AMD EPYC).", "PBEsol+U single point with Berry-phase polarisation, 5 runs (20 atoms, 7×7×7 k-mesh, spin-polarised): 22 to 59 s each on 16 vCPUs (AMD EPYC), summing to 3.9 min.", "Together these used 29 vCPU-hours."]}}